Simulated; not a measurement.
{"material": "amorphous Nb₂Ti₂O₉ on InGaAs₂", "family": "amorphous insulators on silicon, germanium and other cubic channels", "design": {"channel": "InGaAs2", "host": "Ti", "guest": "Nb", "share": 0.5, "nitrogen": 0}, "what": "one cell of amorphous Nb₂Ti₂O₉", "formula": "Nb16Ti16O72", "method": "Quenched from the melt with the learned potential PET-MAD, which also gave the vibrations, and relaxed with its cell in r²SCAN (our DFT code). The gap with vibrations is from one snapshot, so its difference from the gap at rest is noisy. A gap is at Γ. It passes over one filled level for every 20 anions, and up to as many empty ones that are spread over fewer than ten atoms. The optical permittivity is from r²SCAN in VASP.", "check_against_measurements": {"summary": "This method failed its check, against internal photoemission from one group on 12 channels and photoemission from seven groups on silicon. Between channels, a change in the insulator's conduction edge over the channel's valence edge was 0.68 eV off (root mean square), where 0.5 was allowed and predicting no change gives 0.70. A change of insulator was 0.69 eV off for electrons, against 0.64, and 0.87 for holes, against 0.92. Without silica, both were about twice as far off as predicting no change. Against internal photoemission, the conduction edges of insulators other than silica lay 0.5 eV too low on silicon, on average, and 0.5 eV too high on germanium. Barriers for holes were 0.7 eV too high on average, and Al₂O₃'s and HfO₂'s on silicon 0.9 to 2.3 eV too high. Nine of the alloy channels weren't compared, SiGe among them. The channel's gap, which the barrier for electrons subtracts, is unchecked, as are the density, the permittivity and the bonds.", "properties": {}}, "caveats": ["By our own rule, a cell is partly crystallised if its cations' strongest Bragg peak is over half a perfect crystal's. Glassy ones have 0.15 to 0.4 of it, and some lie between.", "The hybrid's gaps of these glasses can miss those of real films by about 2 eV either way. Silica's is 9.9 eV against a measured 8.9 (Afanas'ev and Stesmans, 2000)."], "quench_ps": 14.4, "partly_crystallised": false, "density_g_cm3": 3.253, "optical_permittivity_zz": 3.942, "gap_ev": {"r2scan": 3.604, "hse06": 4.688, "dielectric_dependent_pbe0": 5.486, "dielectric_dependent_pbe0_with_vibrations": 5.131}, "cations": {"Nb": {"anions_around": 5.0, "median_bond_angstrom": 1.91}, "Ti": {"anions_around": 4.875, "median_bond_angstrom": 1.888}}, "largest_force_left_ev_angstrom": 0.052, "structure_from_learned_potential": {"lattice_angstrom": [[12.067, 0.0, 0.0], [0.0, 12.067, 0.0], [0.0, 0.0, 12.067]], "sites_fractional": [["O", 0.0651, 0.551, 0.7359], ["O", 0.7973, 0.6031, 0.3912], ["O", 0.1089, 0.3821, 0.4504], ["O", 0.905, 0.5921, 0.177], ["O", 0.2103, 0.9514, 0.2313], ["O", 0.4535, 0.758, 0.8379], ["O", 0.4162, 0.6821, 0.5979], ["O", 0.3468, 0.5269, 0.357], ["Ti", 0.5942, 0.7679, 0.8855], ["O", 0.9015, 0.7999, 0.2486], ["Ti", 0.2817, 0.5012, 0.0157], ["O", 0.5165, 0.7528, 0.0332], ["O", 0.0778, 0.8278, 0.0655], ["Ti", 0.1341, 0.0927, 0.173], ["Ti", 0.2638, 0.6964, 0.602], ["O", 0.6382, 0.3001, 0.6588], ["Nb", 0.3507, 0.0495, 0.5984], ["O", 0.4179, 0.5748, 0.9967], ["O", 0.6363, 0.5691, 0.5423], ["O", 0.2073, 0.564, 0.5635], ["Nb", 0.6689, 0.298, 0.5089], ["Nb", 0.592, 0.0206, 0.545], ["Ti", 0.6718, 0.9461, 0.2909], ["O", 0.311, 0.7565, 0.1199], ["O", 0.2864, 0.8671, 0.9435], ["O", 0.7861, 0.3927, 0.4976], ["Nb", 0.2075, 0.8842, 0.3911], ["O", 0.6966, 0.9067, 0.5568], ["O", 0.847, 0.7598, 0.9945], ["O", 0.4295, 0.3382, 0.2454], ["Nb", 0.1514, 0.239, 0.4486], ["O", 0.1709, 0.4193, 0.9367], ["O", 0.5712, 0.9964, 0.3883], ["O", 0.2875, 0.0014, 0.455], ["O", 0.3552, 0.3573, 0.0218], ["O", 0.563, 0.3505, 0.41], ["Nb", 0.5948, 0.0399, 0.0081], ["O", 0.4465, 0.0285, 0.9578], ["O", 0.8331, 0.7045, 0.5935], ["Nb", 0.5074, 0.5583, 0.6184], ["O", 0.8433, 0.17, 0.7531], ["O", 0.6656, 0.3392, 0.8604], ["O", 0.1218, 0.2209, 0.0858], ["Ti", 0.2175, 0.8749, 0.0896], ["Ti", 0.3741, 0.7291, 0.9647], ["Nb", 0.1091, 0.6508, 0.8369], ["Nb", 0.1601, 0.2648, 0.9417], ["O", 0.6408, 0.6207, 0.9275], ["O", 0.4784, 0.626, 0.2106], ["O", 0.0291, 0.1924, 0.5419], ["Ti", 0.0954, 0.4685, 0.5943], ["O", 0.6707, 0.764, 0.7517], ["Ti", 0.0964, 0.192, 0.6765], ["Ti", 0.9278, 0.0399, 0.79], ["O", 0.2737, 0.7546, 0.3322], ["O", 0.0004, 0.0301, 0.1802], ["O", 0.2532, 0.5411, 0.1548], ["O", 0.3185, 0.015, 0.7486], ["O", 0.4648, 0.9365, 0.5859], ["O", 0.8106, 0.9937, 0.3282], ["O", 0.5449, 0.5182, 0.7615], ["O", 0.2258, 0.1649, 0.5949], ["Ti", 0.9693, 0.8456, 0.9622], ["Nb", 0.8104, 0.5545, 0.5497], ["O", 0.0539, 0.0469, 0.7182], ["O", 0.7058, 0.6335, 0.1395], ["O", 0.639, 0.9941, 0.1507], ["O", 0.0531, 0.9168, 0.3889], ["O", 0.9565, 0.5175, 0.5501], ["Nb", 0.6955, 0.1967, 0.7761], ["O", 0.7735, 0.5113, 0.7115], ["O", 0.3081, 0.2824, 0.4312], ["O", 0.1998, 0.8121, 0.5306], ["O", 0.8545, 0.9245, 0.731], ["O", 0.0557, 0.221, 0.8409], ["O", 0.4316, 0.4424, 0.5539], ["O", 0.2352, 0.6334, 0.9367], ["Ti", 0.3096, 0.023, 0.9039], ["O", 0.6351, 0.9101, 0.933], ["O", 0.6297, 0.0803, 0.7013], ["Nb", 0.872, 0.6066, 0.0284], ["O", 0.22, 0.7156, 0.7404], ["Ti", 0.7689, 0.8235, 0.6603], ["O", 0.139, 0.1678, 0.3112], ["O", 0.4641, 0.1435, 0.5681], ["O", 0.01, 0.6035, 0.9645], ["O", 0.9437, 0.9895, 0.9326], ["O", 0.6929, 0.149, 0.4906], ["Ti", 0.943, 0.9377, 0.2877], ["Nb", 0.6899, 0.4886, 0.8375], ["Ti", 0.5592, 0.6077, 0.0833], ["Nb", 0.4831, 0.3285, 0.102], ["O", 0.8075, 0.4894, 0.9505], ["Nb", 0.4067, 0.3925, 0.3973], ["O", 0.5779, 0.4465, 0.0789], ["O", 0.6871, 0.1286, 0.9202], ["O", 0.1225, 0.3457, 0.6727], ["O", 0.6837, 0.7966, 0.2958], ["O", 0.541, 0.1903, 0.076], ["Nb", 0.7928, 0.684, 0.2632], ["O", 0.0252, 0.7849, 0.8369], ["Ti", 0.3328, 0.6402, 0.2423], ["O", 0.2765, 0.1774, 0.8917], ["O", 0.2124, 0.0294, 0.0415]]}, "structure_after_r2scan": {"lattice_angstrom": [[12.598, -0.056, -0.223], [-0.056, 11.598, -0.097], [-0.223, -0.097, 11.9]], "sites_fractional": [["O", 0.0996, 0.517, 0.7244], ["O", 0.8065, 0.6041, 0.3987], ["O", 0.0791, 0.4235, 0.398], ["O", 0.9011, 0.609, 0.17], ["O", 0.1908, 0.9374, 0.2256], ["O", 0.4565, 0.7498, 0.8449], ["O", 0.4154, 0.6727, 0.5891], ["O", 0.3538, 0.5181, 0.366], ["Ti", 0.5886, 0.7638, 0.9058], ["O", 0.9048, 0.8174, 0.2565], ["Ti", 0.2939, 0.4815, 0.0155], ["O", 0.5095, 0.7597, 0.0479], ["O", 0.0811, 0.8297, 0.0236], ["Ti", 0.125, 0.0991, 0.1476], ["Ti", 0.2729, 0.707, 0.589], ["O", 0.6314, 0.3203, 0.6752], ["Nb", 0.3376, 0.0166, 0.5958], ["O", 0.4227, 0.568, 0.0127], ["O", 0.6334, 0.5546, 0.5415], ["O", 0.1868, 0.591, 0.5321], ["Nb", 0.6575, 0.3091, 0.5222], ["Nb", 0.5737, 0.017, 0.5653], ["Ti", 0.6916, 0.9612, 0.3134], ["O", 0.3001, 0.7471, 0.1237], ["O", 0.291, 0.8592, 0.943], ["O", 0.7821, 0.3906, 0.5059], ["Nb", 0.209, 0.895, 0.3826], ["O", 0.683, 0.9156, 0.6169], ["O", 0.8772, 0.7709, 0.9717], ["O", 0.3984, 0.3071, 0.2611], ["Nb", 0.1358, 0.2791, 0.3975], ["O", 0.1856, 0.3952, 0.9249], ["O", 0.5847, 0.9922, 0.4083], ["O", 0.2921, 0.0202, 0.4277], ["O", 0.3768, 0.3443, 0.021], ["O", 0.5505, 0.3421, 0.4123], ["Nb", 0.5946, 0.0426, 0.0271], ["O", 0.4491, 0.0349, 0.9742], ["O", 0.8168, 0.7167, 0.6057], ["Nb", 0.5101, 0.5531, 0.6187], ["O", 0.8191, 0.1743, 0.771], ["O", 0.6656, 0.3615, 0.8843], ["O", 0.083, 0.201, 0.0342], ["Ti", 0.2107, 0.8683, 0.0795], ["Ti", 0.3787, 0.7216, 0.9702], ["Nb", 0.1309, 0.6314, 0.8235], ["Nb", 0.1374, 0.2464, 0.8994], ["O", 0.6309, 0.614, 0.9617], ["O", 0.468, 0.6457, 0.2331], ["O", 0.0497, 0.1657, 0.4548], ["Ti", 0.0873, 0.4809, 0.5576], ["O", 0.6869, 0.7342, 0.7901], ["Ti", 0.0816, 0.1697, 0.6143], ["Ti", 0.9306, 0.0655, 0.77], ["O", 0.2677, 0.7466, 0.3486], ["O", 0.0011, 0.0382, 0.1895], ["O", 0.2633, 0.5197, 0.1553], ["O", 0.34, 0.9932, 0.7569], ["O", 0.4612, 0.913, 0.5839], ["O", 0.8254, 0.0171, 0.3489], ["O", 0.5513, 0.5352, 0.7666], ["O", 0.2057, 0.1044, 0.6222], ["Ti", 0.9846, 0.8592, 0.9025], ["Nb", 0.8051, 0.5559, 0.5609], ["O", 0.9783, 0.0538, 0.6343], ["O", 0.6881, 0.6468, 0.1754], ["O", 0.653, 0.9894, 0.165], ["O", 0.0638, 0.9159, 0.405], ["O", 0.9498, 0.5285, 0.5636], ["Nb", 0.6799, 0.2093, 0.7946], ["O", 0.7709, 0.5173, 0.7155], ["O", 0.2803, 0.2883, 0.4477], ["O", 0.2458, 0.8576, 0.5508], ["O", 0.8652, 0.9154, 0.7835], ["O", 0.0427, 0.2124, 0.7728], ["O", 0.4325, 0.4246, 0.5708], ["O", 0.2536, 0.6157, 0.9268], ["Ti", 0.3204, 0.0152, 0.9058], ["O", 0.6319, 0.9118, 0.9399], ["O", 0.6013, 0.0955, 0.7251], ["Nb", 0.9152, 0.6237, 0.0167], ["O", 0.2349, 0.7042, 0.7303], ["Ti", 0.7656, 0.8222, 0.7012], ["O", 0.1587, 0.209, 0.254], ["O", 0.4437, 0.125, 0.5729], ["O", 0.0442, 0.5874, 0.9575], ["O", 0.019, 0.0119, 0.8855], ["O", 0.6771, 0.1555, 0.5191], ["Ti", 0.9503, 0.9548, 0.3068], ["Nb", 0.6904, 0.511, 0.8481], ["Ti", 0.554, 0.61, 0.1145], ["Nb", 0.4777, 0.3193, 0.1337], ["O", 0.823, 0.5234, 0.9417], ["Nb", 0.3983, 0.3787, 0.4105], ["O", 0.5648, 0.4481, 0.1386], ["O", 0.6748, 0.1425, 0.9433], ["O", 0.1192, 0.3275, 0.5843], ["O", 0.7097, 0.811, 0.3296], ["O", 0.5492, 0.1851, 0.1149], ["Nb", 0.8003, 0.6912, 0.2728], ["O", 0.0404, 0.7619, 0.8008], ["Ti", 0.3281, 0.6395, 0.2476], ["O", 0.2552, 0.1626, 0.878], ["O", 0.2241, 0.0289, 0.046]]}, "run_times": ["r²SCAN and HSE06 on the channel's crystal in our DFT code (8 atoms): 279 s on 16 vCPUs (AMD EPYC).", "melt, quench and vibrations of the glass with PET-MAD, 6 runs (104 atoms): 1,582 to 1,771 s each on 4 vCPUs (AMD EPYC).", "r²SCAN relaxation of the glass in our DFT code, 6 runs (104 atoms): 267 to 966 s each on 16 vCPUs (AMD EPYC, Intel Xeon).", "levels of the glass in our DFT code, once with HSE06 and twice with dielectric-dependent PBE0, 6 runs (104 atoms): 393 to 732 s each on 16 vCPUs (AMD EPYC, Intel Xeon).", "melt and quench of the insulator on the channel with PET-MAD, 10 runs (243 atoms): 1,373 to 2,457 s each on 16 vCPUs (AMD EPYC).", "r²SCAN relaxation of the stack in our DFT code, 10 runs (243 atoms): 289 to 676 s each on 16 vCPUs (AMD EPYC, Intel Xeon)."]}